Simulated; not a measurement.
{"formula": "RhGeTe3", "space_group": "R-3", "property": "point defect", "of": {"defect": "Ge vacancy"}, "method": {"name": "HSE06 supercell at one k-point, with the atoms held where r²SCAN+rVV10 left them after a search in PBEsol, and corrected for its size", "program": "VASP 6.6.1, with our DFT code for the band gap and the permittivities, and pydefect 0.10.1 for the correction"}, "notes": ["Charges from +2 to −2 were calculated, in a supercell of 50 atoms whose images lie 10.3 Å apart. There, at one mean-value k-point, away from Γ, VASP relaxed eleven defect structures with PBEsol, and then, with r²SCAN+rVV10, the best at each charge that the defect held. A relaxation stops, often at its first step in the second functional, once it is predicted to gain under 4 meV more in the first or 8 meV in the second, and that gain is counted. One that runs out of steps may have up to 50 meV left. The size correction (after Kumagai and Oba) uses a static permittivity of 12 to 21 by axis.", "Only the nearest neighbours are listed, so longer bonds may be left out.", "The remaining notes are on the crystal's structure and ground state.", "With spin–orbit coupling a gap in r²SCAN+rVV10 is usually too narrow, so it needn't be nearer the real one than the gap without."], "caution": "Some of these results are doubtful; see the notes after them.", "structure": {"cell": {"a": 6.815, "c": 19.986}, "sites": [["Rh", "6c", 0, 0, 0.1652], ["Ge", "6c", 0, 0, 0.4403], ["Te", "18f", 0.0042, 0.3801, 0.4192]], "relaxed_in": "r²SCAN+rVV10", "starting_structure": "a calculated one from the Alexandria database"}, "values": {"host_band_gap_eV": 0.6}, "ground_state": {"method": "r²SCAN+rVV10", "program": "our DFT code", "energy_above_hull_meV_per_atom": 26, "magnetic_order": "none"}, "notes_on_the_results": {"notes": ["VASP then ran HSE06 on two of the defect's structures and on the perfect cell, with the atoms held. Those are the states that were stable in r²SCAN or might become so, and the hybrid hasn't tested any other charge. The valence-band top is the perfect cell's highest level, moved by r²SCAN's step from its k-point to the true top, and the gap of 0.6 eV is HSE06's by our DFT code. These values leave out spin–orbit coupling, which narrows the ground state's gap by 0.20 eV.", "As the Fermi level rises through the gap, the defect's charge seems to go from 0 to −1, then −2. (0/−1) isn't settled: at a charge of 0, a further hole may well be held like the one before it, but this method can't show by how much. (−1/−2) isn't settled: at a charge of −1, no state was found that holds its hole, but with a calculated band mass of 1.6 free-electron masses that would be bound too tightly for a hydrogen-like model. It isn't known whether the defect can turn positive.", "Counting from the valence-band top, the study from r²SCAN+rVV10's energies, in the same gap, has (0/−1) not settled; (−1/−2) not settled. Not all of that study's levels are settled.", "At a charge of −2, one Ge atom nearby moves 1.2 Å, to lie between two empty sites, and then has 6 Te at 2.80 Å.", "In HSE06 some of the charge is in a band at a charge of −1, so that state is left out.", "These further numbers aren't settled. A state at a charge of −1 isn't counted, since some of the charge is in a band. If it is counted, then by HSE06's own states, at −1 and −2, (−1/−2) lies 0.22 eV below the conduction-band bottom. The energy of so spread a hole depends on the cell. At its one k-point, the perfect crystal's highest filled level lies 0.12 eV below the valence-band top, and the hole gains up to 0.10 eV by exchange with itself.", "The study in r²SCAN has these doubts, which the hybrid hasn't tested. Two or more of the vacancy's holes can bond the anions around it in many ways, and the search began from few of those. In our tests on cations' vacancies a wider one lowered some states by over 1 eV, and changed the stable charges of 25 of 38, mostly by adding a positive one low in the gap. So at the charges that hold that many holes the energy may be too high, and a stable charge or a level may be missing or wrong.", "The remaining notes are on the crystal's structure and ground state.", "In r²SCAN+rVV10, a gap as narrow as this crystal's is often half the real one, or less."], "on_the_method": {"known_error": "This sort of defect wasn't checked systematically, but donors' levels deeper than 0.1 eV were 0.3 eV from measured ones on average, and anion vacancies' 0.5 eV."}}, "run_times": {"this_property": ["Our DFT code, r²SCAN single point, 2 runs (10 atoms): 9 s (50 k-points) and 17 s (196 k-points) on 4 vCPUs (AMD EPYC).", "Our DFT code, r²SCAN single point with band energies (10 atoms, 98 k-points, bands at 91 k-points): 9 s on 16 vCPUs (AMD EPYC).", "Our DFT code, r²SCAN single point with band energies, 4 runs (10 atoms, 98 k-points): from 13 s (bands at 15 k-points) to 21 s (bands at 45 k-points) on 4 vCPUs (AMD EPYC), summing to 65 s.", "Our DFT code, HSE06 single point with band energies (10 atoms, 4×4×4 k-mesh, bands at 3 k-points): 2.5 min on 16 vCPUs (Intel Xeon).", "Our DFT code, HSE06 single point (10 atoms, 4×4×4 k-mesh): 84 s on 16 vCPUs (Intel Xeon).", "Our DFT code, r²SCAN single point with band energies (10 atoms, 81 k-points, bands at 4 k-points): 15 s on 4 vCPUs (Intel Xeon).", "Our DFT code, r²SCAN DFPT Γ-point phonons, permittivity and Born charges with their ground state (10 atoms, 196 k-points, further k-points of its own for the field's response): 5.4 min on 16 vCPUs (Intel Xeon).", "pydefect, finite-size charge corrections, 11 runs: 2 to 3 s each on 4 vCPUs, summing to 23 s.", "Its runs, timed or not, include those on the perfect crystal, and the semilocal search for the defect's structures."]}}